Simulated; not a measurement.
{"formula": "SrAu2", "space_group": "Imma", "property": "surface energy and work function", "of": {"face": "(0 0 1)", "termination": "Sr, with 2 Au at 1.05 Å beneath it as cut"}, "method": {"name": "r²SCAN on a slab", "program": "dft", "known_error": "In our r²SCAN tests, work functions were 0.2 eV too low on average and up to 0.7 (37 faces of 16 crystals), and five elements' mean surface energies within 21% of measurement; compounds' are untested."}, "notes": ["The surface stress is rough: in our test on one face of a metal, it went from 0.8 to 1.9 N/m with the mesh and the thickness.", "The cut breaks 33.4 Sr–Au (3.30 to 3.45 Å), 5.6 Au–Au (2.77 Å) and 5.6 Sr–Sr (3.82 Å) bonds per nm², for the two new faces together.", "The slab is bare and stoichiometric. A learned potential (PET-OMat) chose its cut and starting positions, from which r²SCAN relaxed it. A reconstruction may have been missed, and no other thickness was tried.", "The values leave out spin–orbit coupling."], "values": {"surface_energy_J_per_m2": 0.89, "work_function_eV": 2.34, "tensile_surface_stress_averaged_over_directions_N_per_m": 0.4, "outer_atoms_move_out_from_slab_middle_A": {"Sr": -0.32}}, "structure": {"cell": {"a": 4.761, "b": 7.549, "c": 8.247}, "sites": [["Sr", "4e", 0, 0.25, 0.0365], ["Au", "8h", 0, 0.0418, 0.6638]], "relaxed_in": "r²SCAN", "starting_structure": "a measured one from the Crystallography Open Database", "slab": {"atoms": 24, "thickness_A": 16.5, "surface_cell": {"a": 4.76, "b": 7.55, "gamma": 90.0}}}, "ground_state": {"method": "r²SCAN", "program": "dft", "energy_above_hull_meV_per_atom": 0, "magnetic_order": "none"}, "notes_on_the_results": {"notes": ["Another cut of this face gives 0.83 J/m²."]}, "run_times": {"this_property": ["The learned potential PET-OMat, first guess at the structure, which DFT may not use (6 atoms): 12 s on 4 vCPUs (AMD EPYC).", "The learned potential PET-OMat, screening and relaxations of candidate slabs, 4 runs (at most 112 atoms): from 28 s (1 face) to 1.8 min (12 faces) on 16 vCPUs, summing to 3.4 min.", "r²SCAN relaxation in a fixed cell (18 atoms, 64 k-points, cell with vacuum, 4 steps): 2.2 min on 4 vCPUs (Intel Xeon Platinum 8259CL).", "r²SCAN relaxation in a fixed cell, 5 runs (cell with vacuum): from 29 s (24 atoms, 40 k-points, 4 steps) to 38 s (24 atoms, 36 k-points, 4 steps) on 16 vCPUs (AMD EPYC), summing to 2.7 min.", "r²SCAN single point, 3 runs: from 27 s (6 atoms, 12×12×12 k-mesh) to 99 s (18 atoms, 144 k-points, cell with vacuum) on 4 vCPUs, summing to 3.5 min.", "r²SCAN single point, 6 runs: from 20 s (6 atoms, 1,536 k-points) to 55 s (24 atoms, 96 k-points, cell with vacuum) on 16 vCPUs (AMD EPYC), summing to 3.8 min.", "Together these used 3.0 vCPU-hours.", "These runs were for 6 cuts of its faces together."]}}